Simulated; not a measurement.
{"formula": "ZrAg", "space_group": "P4/nmm", "property": "plasma frequency and Fermi velocity", "method": {"name": "r²SCAN", "program": "The DFT code and BoltzTraP2 26.3.1", "known_error": "In our tests on 28 metals, its plasma frequencies missed the measured ones by 13% in the median and were mostly too high, most of all in the magnets Fe and FeSn, at 1.7 and 2.6 times the measured."}, "notes": ["BoltzTraP2 interpolated the bands from 594 irreducible k-points. The sums over the Fermi surface are at 300 K, without spin–orbit coupling. The plasma frequency is Drude's, unscreened. All electrons are taken to have one mean free path λ, which isn't calculated. Correlations that make electrons heavier are left out.", "The remaining notes are on the crystal's structure and ground state.", "A crystal with this formula and space group has been made, but this one began from another, predicted structure, and needn't have the same arrangement of atoms."], "caution": "The crystal's structure or ground state is in some doubt; see the notes after the results.", "values": {"plasma_frequency_eV": 4.19, "rms_fermi_velocity_1e5_m_per_s": 6.58, "resistivity_times_mean_free_path_1e-16_ohm_m2": 20.0, "lowest_plasma_frequency_eV": 3.62, "highest_plasma_frequency_eV": 4.44, "resistivity_times_mean_free_path_along_best_axis_1e-16_ohm_m2": 17.9, "resistivity_times_mean_free_path_along_worst_axis_1e-16_ohm_m2": 26.1}, "structure": {"origin_choice": 2, "cell": {"a": 3.15, "c": 8.185}, "sites": [["Zr", "2c", 0.25, 0.25, 0.1326], ["Ag", "2c", 0.25, 0.25, 0.6105]], "relaxed_in": "r²SCAN", "starting_structure": "a calculated one from the Alexandria database"}, "ground_state": {"method": "r²SCAN", "program": "dft", "energy_above_hull_meV_per_atom": 44, "magnetic_order": "none"}, "notes_on_the_results": {"notes": ["The plasma frequency is 4.44 eV in the ab plane and 3.62 along c, with a root mean square of 4.19. On their own k-mesh, these sums have 0.31 states per eV and atom at the Fermi level.", "The resistivity times λ is 17.9 × 10⁻¹⁶ Ω m² in the ab plane and 26.1 along c, with a harmonic mean of 20.0.", "The remaining notes are on the crystal's structure and ground state.", "Started from a learned potential's guess instead, DFT relaxes the crystal into another form, with space group P4/nmm and 20.00 Å³ per atom, which is 44 meV per atom lower.", "The crystal lies 44 meV per atom above another structure of this formula, a measured one (COD 1509569) in space group P4/nmm too, with much the same sites but 2% smaller in volume."]}, "run_times": {"this_property": ["r²SCAN single point with band energies, 5 runs (4 atoms, 588 k-points): from 8 s (bands at 98 k-points) to 14 s (bands at 594 k-points) on 4 vCPUs (AMD EPYC), summing to 53 s.", "BoltzTraP2, band interpolation and Boltzmann transport, 3 runs (4 atoms, 4 bands): from 7 s (98 irreducible k-points) to 9 s (594 irreducible k-points) on 4 vCPUs (AMD EPYC), summing to 24 s.", "Together these used 5.1 vCPU-minutes."]}}